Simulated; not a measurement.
{"formula": "BiCu3S3", "space_group": "P2_12_12_1", "property": "relaxed structure and ground state", "method": {"name": "BEEF-vdW", "program": "VASP 6.6.1", "in_general": "The crystal is relaxed with density functional theory in VASP, a plane-wave PAW code, using BEEF-vdW, a nonlocal van der Waals functional that was trained on molecules, solids and surfaces, with spin. DFT starts from a learned potential's guess (PET-MAD or PET-OMat) where that lies near the starting structure, and from the starting structure too where the guess goes far. A few collinear magnetic orders are tried wherever a moment survives, and the relaxation keeps the starting symmetry unless such an order lowers it. All this is at 0 K, for perfectly ordered crystals, without zero-point energy, spin–orbit coupling or a Hubbard U. VASP gives the energies, forces and stresses, and our own optimiser moves the atoms and the cell, with the stress corrected for the finite cutoff.", "caveats": ["Spin–orbit coupling, which is left out, may narrow or close this gap. In our tests on 266 insulators with bismuth, pooled over methods from PBE and r²SCAN to hybrids and G₀W₀, it took 0.45 eV off the gap in the median, and up to 1.7."]}, "values": {"volume_Å3_per_atom": 20.53, "density_g_per_cm3": 5.73, "formation_energy_eV_per_atom": -0.227, "band_gap_eV": 0.87, "least_direct_gap_eV": 0.92, "magnetic_order": "none"}, "structure": {"cell": {"a": 6.852, "b": 7.962, "c": 10.537}, "sites": [["Bi", "4a", 0.1286, 0.2014, 0.2641], ["Cu", "4a", 0.0283, 0.5617, 0.5406], ["Cu", "4a", 0.0813, 0.1725, 0.5987], ["Cu", "4a", 0.14, 0.3571, 0.9097], ["S", "4a", 0.0818, 0.8099, 0.4272], ["S", "4a", 0.0927, 0.827, 0.0563], ["S", "4a", 0.1116, 0.5542, 0.7522]], "relaxed_in": "BEEF-vdW", "starting_structure": "a measured one from the Crystallography Open Database", "before_relaxation": {"space_group": "P2_12_12_1", "cell": {"a": 6.716, "b": 7.723, "c": 10.395}, "sites": [["Bi", "4a", 0.1286, 0.1972, 0.256], ["Cu", "4a", 0.0263, 0.5573, 0.5356], ["Cu", "4a", 0.0784, 0.1904, 0.6047], ["Cu", "4a", 0.1376, 0.3518, 0.9017], ["S", "4a", 0.0862, 0.8214, 0.4305], ["S", "4a", 0.0922, 0.8177, 0.0633], ["S", "4a", 0.1092, 0.5542, 0.7462]]}}, "measured": ["Measured at an unlisted temperature: a = 6.716 Å, b = 7.723 Å and c = 10.395 Å (Kocman and Nuffield, Acta Crystallographica B, 1973; COD 9007578). The relaxed volume is 6.6% larger. In the measured cell, the relaxed fractional coordinates put every atom within 0.16 Å of its measured place."], "notes_on_the_results": {"notes": ["Relaxed BiCu₃S₃: space group P2_12_12_1, 28 atoms in the primitive cell, 20.53 Å³ per atom, 5.73 g/cm³", "Neighbours: Bi has 3 S (2 at 2.62 and 1 at 2.64 Å) [BiS₃ trigonal pyramid]. Cu1 has 4 S (3 at 2.29 to 2.34 and 1 at 3.24 Å) and 2 Cu at 2.67 and 2.74 Å [CuS₄, with angles of 86 to 121°; 1 more Cu at 3.18 Å]. Cu2 has 3 S (1 at 2.26, 1 at 2.28 and 1 at 2.37 Å) and 1 Cu at 2.94 Å [CuS₃ trigonal plane]. Cu3 has 3 S (1 at 2.29 and 2 at 2.33 Å) and 3 Cu (1 at 2.67, 1 at 2.74 and 1 at 2.94 Å). S1 has 4 Cu (2 at 2.33, 1 at 2.34 and 1 at 3.24 Å) and 1 Bi at 2.62 Å. S2 has 3 Cu (1 at 2.28, 1 at 2.29 and 1 at 2.37 Å) and 1 Bi at 2.62 Å. S3 has 3 Cu (1 at 2.26, 1 at 2.29 and 1 at 2.30 Å) and 1 Bi at 2.64 Å. The shortest Bi–Cu distance is 3.55 Å.", "DFT ends in this structure from the starting structure.", "Formation energy: −0.227 eV per atom, from rhombohedral Bi (space group R-3m), fcc Cu (space group Fm-3m) and orthorhombic S₈ (space group Fddd).", "Magnetism: no moments survive from a start with parallel spins.", "Band gap (BEEF-vdW): 0.87 eV, indirect, from Γ to a point near k = (0.38, 0, 0.35). The least direct gap is 0.92 eV, at Γ. Spin–orbit coupling, which is left out, may narrow or close this gap. In our tests on 266 insulators with bismuth, pooled over methods from PBE and r²SCAN to hybrids and G₀W₀, it took 0.45 eV off the gap in the median, and up to 1.7. Here k is in the reciprocal axes of the conventional cell."]}, "run_times": {"this_calculation": ["The learned potential PET-MAD, first guess at the structure, which DFT may not use (28 atoms): 15 s on 4 vCPUs (Intel Xeon).", "VASP, BEEF-vdW single point, 7 runs (28 atoms): from 2.6 min (12 k-points, spin-polarised, light settings) to 6.6 min (64 k-points) on 32 vCPUs, summing to 27 min.", "The learned potential PET-OMat, finite-difference Hessian to precondition DFT's relaxation, 3 runs (28 atoms): 13 to 17 s each on 4 vCPUs (AMD EPYC), summing to 44 s.", "VASP, BEEF-vdW relaxation, 3 runs (28 atoms): from 11 min (12 k-points, 8 steps) to 14 min (24 k-points, 7 steps) on 32 vCPUs (Intel Xeon), summing to 36 min.", "VASP, BEEF-vdW single point with band energies (28 atoms, 36 k-points, bands at 119 k-points): 19 min on 32 vCPUs (AMD EPYC).", "Together these used 44 vCPU-hours."]}}